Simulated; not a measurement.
{"formula": "VPd3", "space_group": "Pm-3m", "property": "surface energy and work function", "of": {"face": "(1 1 1)", "termination": "VPd3, with VPd3 at 2.24 Å beneath it as cut"}, "method": {"name": "r²SCAN on a slab", "program": "dft", "known_error": "In our r²SCAN tests on four faces of Fe and Ni, work functions were 0.25 to 1.0 eV too low, and Fe's mean surface energy matched measurement; other magnets' are untested."}, "notes": ["The slab was started in the crystal's magnetic order, and no other was tried at the face.", "The surface stress is rough: in our test on one face of a metal, it went from 0.8 to 1.9 N/m with the mesh and the thickness.", "The moments are sizes, for each element's outermost atoms, however deep those lie. Each is within a sphere whose radius is about 0.4 of its atom's shortest bond, so a change in that bond at the face changes the value by that alone.", "The cut breaks 23.1 Pd–Pd (2.74 Å) and 23.1 V–Pd (2.74 Å) bonds per nm², for the two new faces together.", "The slab is bare and stoichiometric. A learned potential (PET-OMat) chose its cut and starting positions, from which r²SCAN relaxed it. A reconstruction may have been missed, and no other thickness was tried.", "The remaining notes are on the crystal's structure and ground state.", "r²SCAN can give a metal moments that are too large, or that the real one lacks, and can choose the wrong order."], "caution": "Some of these results are doubtful; see the notes after them.", "structure": {"cell": {"a": 3.877}, "sites": [["V", "1a", 0, 0, 0], ["Pd", "3c", 0, 0.5, 0.5]], "relaxed_in": "r²SCAN", "starting_structure": "a calculated one from the Materials Project", "slab": {"atoms": 24, "thickness_A": 13.4, "surface_cell": {"a": 5.48, "b": 5.48, "gamma": 120.0}}}, "values": {"surface_energy_J_per_m2": 1.58, "work_function_eV": 4.7, "tensile_surface_stress_averaged_over_directions_N_per_m": 1.7, "outer_atoms_move_out_from_slab_middle_A": {"Pd": 0.03, "V": -0.13}, "moment_within_spheres_of_topmost_atoms_μB": {"V": 2.14}, "their_moment_within_spheres_in_the_crystal_μB": {"V": 1.86}}, "ground_state": {"method": "r²SCAN", "program": "dft", "energy_above_hull_meV_per_atom": 0, "magnetic_order": "antiferromagnetic"}, "notes_on_the_results": {"notes": ["The crystal itself has a stress across the face that comes to 0.5 N/m, so the surface stress may be off by about as much."]}, "run_times": {"this_property": ["The learned potential PET-OMat, first guess at the structure, which DFT may not use (8 atoms): 8 s on 4 vCPUs (AMD EPYC).", "The learned potential PET-OMat, screening and relaxations of candidate slabs, 3 runs (at most 96 atoms): from 22 s (1 face) to 66 s (8 faces) on 16 vCPUs (AMD EPYC), summing to 1.9 min.", "r²SCAN relaxation in a fixed cell, 4 runs (spin-polarised, cell with vacuum): from 48 s (24 atoms, 49 k-points, 4 steps) to 96 s (32 atoms, 35 k-points, 4 steps) on 16 vCPUs (AMD EPYC), summing to 4.7 min.", "r²SCAN single point, 4 runs (spin-polarised, cell with vacuum): from 57 s (24 atoms, 100 k-points) to 2.1 min (32 atoms, 70 k-points) on 16 vCPUs (AMD EPYC), summing to 5.7 min.", "r²SCAN single point, 3 runs (8 atoms, spin-polarised): from 1.7 min (1,500 k-points) to 2.8 min (1,680 k-points) on 4 vCPUs (AMD EPYC), summing to 6.3 min.", "Together these used 3.7 vCPU-hours.", "These runs were for 4 cuts of its faces together."]}}